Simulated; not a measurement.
{"formula": "RbCdRhF6", "space_group": "Imma", "property": "band gap", "method": {"name": "HSE06, without phonons or spin–orbit coupling, but for the values that name the coupling", "program": "dft", "known_error": "In our tests on 13 compounds of Ru, Rh or Os without moments, to which it gave under 2.3 eV, HSE06's gap was always wider than the measured one, by 0.35 eV on average."}, "notes": ["If this gap lies between the filled and the empty d levels of Rh, excitations within that shell can absorb light far below it."], "values": {"band_gap_eV": 3.41, "gap_type": "direct", "valence_top_at": "Γ", "conduction_bottom_at": "Γ", "least_direct_gap_eV": 3.41, "band_gap_with_spin_orbit_eV": 3.36}, "structure": {"cell": {"a": 7.555, "b": 7.605, "c": 10.693}, "sites": [["Rb", "4e", 0, 0.25, 0.621], ["Cd", "4a", 0, 0, 0], ["Rh", "4c", 0.25, 0.25, 0.25], ["F", "4e", 0, 0.25, 0.3061], ["F", "4e", 0, 0.25, 0.9005], ["F", "16j", 0.2296, 0.0624, 0.1235]], "relaxed_in": "r²SCAN", "starting_structure": "a calculated one from the Alexandria database"}, "ground_state": {"method": "r²SCAN", "program": "dft", "energy_above_hull_meV_per_atom": 32, "band_gap_eV": 1.58, "magnetic_order": "none"}, "notes_on_the_results": {"notes": ["The gap with spin–orbit coupling is HSE06's, less the 0.05 eV that the coupling takes from the gap in r²SCAN on this structure."]}, "run_times": {"this_property": ["HSE06 single point with band energies (18 atoms, 3×3×3 k-mesh, bands at 5 k-points): 25 s on 16 vCPUs (Intel Xeon).", "r²SCAN+SOC single point with band energies (18 atoms, 3×3×3 k-mesh, with a search for the band edges over many further k-points): 15 s on 16 vCPUs (Intel Xeon).", "Together these used 11 vCPU-minutes.", "Of these, the runs added for a study of the band edges with spin–orbit coupling (methods run: r²SCAN+SOC) used 4.0 vCPU-minutes.", "A calculation may also rest on runs that weren't added for it."]}}